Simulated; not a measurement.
{"formula": "Cs2PdI2Br4", "space_group": "I4/mmm", "property": "orbital make-up of the electronic states", "method": {"name": "r²SCAN+rVV10, with Löwdin's projections of the states", "program": "our DFT code", "known_error": "In our tests on 61 crystals, our DFT code and VASP agreed within 0.05 eV on a centre and 1 point on a share nine times in ten, but another choice of orbitals often changes a share by 10 to 60% of itself, and typically moves a centre by 0.1 eV, or by 0.3 for an early metal's d and 0.7 for a metal's p."}, "notes": ["Our DFT code projects the states on free atoms' orbitals, made orthogonal by Löwdin's method, and our own script averages over energy, so counts and shares are approximate.", "A shell's centre is the mean energy of the middle 80% of its filled states, over all its element's atoms, and its marks are the means around their 10% and 90% points. Its count includes its share of the bonds, so a formally empty shell has one too.", "Energies are from the valence-band top, and states are counted down to −12 eV, or −17 for Cs 5p, I 5p and Br 4p. A shell may have gaps between its marks, so its centre is a mean and needn't be a level. Weight in a distant band can pull a mark far out, and the centre too.", "The shares of the highest filled and the lowest empty state are means over any states that are degenerate with them. Those within 0.3 eV can differ, since a flatter band nearby can outweigh that state.", "The rest of the states lies in shells that aren't named, such as most elements' outer s, or in no orbital, as between the atoms. Most metals' empty p shells aren't projected on, so their neighbours' counts and shares take in part of that weight.", "The empty d shell of Cs isn't projected on, so the other atoms' shares take in part of that weight.", "These states are calculated without spin–orbit coupling, which would split Br 4p, Cs 5p and I 5p.", "The remaining notes are on the crystal's structure and ground state.", "With spin–orbit coupling a gap in r²SCAN+rVV10 is usually too narrow, so it needn't be nearer the real one than the gap without."], "caution": "The crystal's structure or ground state is in some doubt; see the notes after the results.", "structure": {"cell": {"a": 8.414, "c": 8.887}, "sites": [["Cs", "4d", 0, 0.5, 0.25], ["Pd", "2a", 0, 0, 0], ["I", "4e", 0, 0, 0.3382], ["Br", "8h", 0.2066, 0.2066, 0]], "relaxed_in": "r²SCAN+rVV10", "starting_structure": "a calculated one from the Materials Project"}, "values": {"filled_shells": {"Cs 5p": {"electrons_per_atom": 6.0, "centre_eV": -7.28, "lower_mark_eV": -7.5, "upper_mark_eV": -7.2}, "Pd 4d": {"electrons_per_atom": 8.8, "centre_eV": -2.58, "lower_mark_eV": -4.3, "upper_mark_eV": -0.7}, "I 5p": {"electrons_per_atom": 5.1, "centre_eV": -1.69, "lower_mark_eV": -4.2, "upper_mark_eV": -0.3}, "Br 4p": {"electrons_per_atom": 5.5, "centre_eV": -1.96, "lower_mark_eV": -4.0, "upper_mark_eV": -0.7}}, "shares_within_0.3_eV_of_the_valence_band_top_percent": {"I 5p": 63, "Br 4p": 30, "Pd 4d": 6, "the rest": 1}, "shares_within_0.3_eV_of_the_conduction_band_bottom_percent": {"I 5p": 80, "Br 4p": 11, "Pd 4d": 3, "the rest": 6}, "shares_of_the_highest_filled_state_percent": {"I 5p": 66, "Br 4p": 33, "Pd 4d": 1}, "shares_of_the_lowest_empty_state_percent": {"I 5p": 86, "Br 4p": 7, "the rest": 7}}, "ground_state": {"method": "r²SCAN+rVV10", "program": "our DFT code", "energy_above_hull_meV_per_atom": 0, "magnetic_order": "none"}, "notes_on_the_results": {"notes": ["The highest energy at which Cs 5p holds most of the states is −7.10 eV, and the next band begins 2.30 eV above that.", "The remaining notes are on the crystal's structure and ground state.", "The crystal's relaxation began in space group C2/m with 9 atoms in the primitive cell, and ended within 0.03 Å of the higher symmetry of space group I4/mmm.", "In our tests on compounds of Rh, Ir, Pd, Pt or Au with oxygen or a halogen, so narrow a gap in r²SCAN+rVV10 was typically 45 to 65% narrower than HSE06's, which may itself be too wide."]}, "run_times": {"this_property": ["Our DFT code, r²SCAN+rVV10 single point with density of states (9 atoms, 5×5×5 k-mesh, 10×10×10 k-mesh for the density of states): 55 s on 16 vCPUs (AMD EPYC)."]}}